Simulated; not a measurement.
{"formula": "Zn2GeO4", "space_group": "P4_122", "property": "Seebeck coefficient against doping and temperature", "of": {"carriers": "electrons"}, "method": {"name": "Boltzmann equation at a constant relaxation time, on r²SCAN's bands with spin–orbit coupling", "program": "The DFT code and BoltzTraP2 26.3.1", "known_error": "In our only tests with gaps over 1 eV in r²SCAN, on three oxides and TiCoSb, whose gaps reach 2.2 eV, it fell short of all 14 measured coefficients, typically by a third. Our checks add no k-points between the lines that a note describes, so a value can occasionally be off by several times what they show, above all where many bands cross near an edge, as in a supercell."}, "notes": ["Each mass is that of one parabolic band with as many electrons and the same conductivity or Seebeck coefficient.", "The values without an axis are for grains of all orientations side by side.", "While one sign of carrier conducts, the coefficient depends on how the relaxation time changes with energy, and not on its length. The second set of values has scattering in proportion to the density of states, which in doped crystals missed measurements by more, nearly always falling short, and sometimes had the wrong sign.", "The highest power factor is sought among the dopings of 10¹⁷ to 10²¹ per cm³ that give the coefficient the carriers' own sign, and leave the Fermi level within 0.5 eV of the gap.", "Doping only moves the Fermi level in the static crystal's bands, which is crude at 10²¹ per cm³. Phonon drag and polarons are left out, and whether the crystal can be so doped or so heated isn't calculated.", "The remaining notes are on the crystal's structure and ground state.", "The gap of an oxide of Zn, Cd, In or tetravalent Sn in r²SCAN is often half the real one."], "structure": {"cell": {"a": 5.935, "c": 8.256}, "sites": [["Zn", "4a", 0, 0.2427, 0], ["Zn", "4c", 0.2513, 0.2513, 0.375], ["Ge", "4b", 0.5, 0.2476, 0], ["O", "8d", 0.0326, 0.271, 0.7466], ["O", "8d", 0.2707, 0.4816, 0.9805]], "relaxed_in": "r²SCAN", "starting_structure": "a calculated one from the Open Quantum Materials Database"}, "values": {"net_doping_per_cm3": [1e+18, 1e+19, 1e+20, 1e+21], "seebeck_coefficient_microvolt_per_K": {"300 K": [-323, -144, -39, null], "600 K": [-413, -222, -75, null], "900 K": [-467, -273, -107, null]}, "seebeck_coefficient_with_scattering_by_density_of_states_microvolt_per_K": {"300 K": [-277, null, -22, null], "600 K": [-365, -177, -45, null], "900 K": [-416, -224, -68, null]}, "seebeck_coefficient_by_axis_microvolt_per_K": {"a": {"300 K": [-323, -144, -39, null], "600 K": [-413, -222, -75, null], "900 K": [-467, -273, -107, null]}, "c": {"300 K": [null, null, -39, null], "600 K": [-413, -222, -75, null], "900 K": [-467, -273, -107, null]}}, "conductivity_over_relaxation_time_1e18_per_ohm_m_s": {"300 K": [0.1, 1.0, 9.3, null], "600 K": [0.1, 0.99, 9.1, null], "900 K": [0.097, 0.96, 9.0, null]}, "conductivity_over_relaxation_time_by_axis_1e18_per_ohm_m_s": {"a": {"300 K": [0.1, 1.0, 9.3, null], "600 K": [0.1, 1.0, 9.2, null], "900 K": [0.098, 0.97, 9.0, null]}, "c": {"300 K": [null, 1.0, 9.1, null], "600 K": [0.099, 0.98, 9.0, null], "900 K": [0.095, 0.94, 8.8, null]}}, "fermi_level_above_the_conduction_band_bottom_eV": {"300 K": [-0.03, 0.05, 0.27, null], "600 K": [-0.12, 0.02, 0.27, null], "900 K": [-0.23, -0.04, 0.25, null]}, "conductivity_mass_in_electron_masses": {"300 K": [0.27, 0.28, 0.3, null], "600 K": [0.28, 0.28, 0.31, null], "900 K": [0.29, 0.29, 0.31, null]}, "seebeck_mass_in_electron_masses": {"300 K": [0.26, 0.27, 0.28, null], "600 K": [0.27, 0.27, 0.28, null], "900 K": [0.27, 0.27, 0.28, null]}, "highest_power_factor_over_relaxation_time_1e10_W_per_m_K2_s": {"300 K": null, "600 K": 5.9, "900 K": 11}, "doping_at_that_power_factor_per_cm3": {"300 K": null, "600 K": 3e+19, "900 K": 6e+19}, "seebeck_coefficient_at_that_power_factor_microvolt_per_K": {"300 K": null, "600 K": -136, "900 K": -135}, "gap_of_these_bands_eV": 2.43}, "ground_state": {"method": "r²SCAN", "program": "dft", "energy_above_hull_meV_per_atom": 0, "magnetic_order": "none"}, "notes_on_the_results": {"notes": ["The bands have a gap of 2.43 eV, against a gap of 2.43 eV without spin–orbit coupling.", "Within 0.3 eV of their bottom, the conduction bands have minima at Γ (one valley).", "The sums count the calculated bands' states within 1.2 eV of the band edges, with BoltzTraP2's limit on the Fermi function's argument (fd._FD_XMAX) set to 60. For the second set, our script finds the mean squared velocity at each energy in bins of 0.005 meV, on up to eight randomly shifted k-meshes.", "BoltzTraP2 interpolated the bands from 206 k-points that symmetry leaves distinct, and misses further points near the edges by about 1 meV. The crystal's lattice planes lie up to 8.3 Å apart, so each k-point near a band edge was put on a line of 12 across the zone, at right angles to those planes. As a check, the sums were repeated with lines of half as many, and with a Fourier series that is smoother from one line to the next, each time with other random shifts. That changes the given tables of Seebeck coefficients and conductivities by 5% or less, with a coefficient's size taken as at least 86 μV/K and at most 500. Any that it changes by over 5%, or doesn't give, is null, as is an axis's coefficient wherever its conductivity is. So is any mass or power factor that rests on one, or itself changes by over 10%, or whose best doping isn't settled.", "A Seebeck coefficient is also null where the Fermi level would lie over 0.5 eV beyond the gap, which wasn't calculated."]}, "run_times": {"this_property": ["r²SCAN+SOC single point with band energies, 3 runs (28 atoms, 36 k-points): from 17 s (bands at 24 k-points) to 84 s (bands at 68 k-points) on 16 vCPUs, summing to 2.3 min.", "r²SCAN+SOC single point with band energies (28 atoms, 36 k-points, bands at 129 k-points): 15 min on 16 vCPUs (Intel Xeon).", "BoltzTraP2, band interpolation and Boltzmann transport, 3 runs (28 atoms, 26 bands): from 23 s (206 irreducible k-points) to 25 s (138 irreducible k-points) on 4 vCPUs (AMD EPYC), summing to 71 s.", "BoltzTraP2, band interpolation and search for valleys (28 atoms, 26 bands, 83 irreducible k-points): 2 s on 4 vCPUs (AMD EPYC).", "Together these used 4.8 vCPU-hours."]}}